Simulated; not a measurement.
{"formula": "ZrMn4Al8", "space_group": "I4/mmm", "property": "surface energy and work function", "of": {"face": "(1 0 1)", "terminations": ["Al, with Al at 0.26 Å and Mn2Al2 at 0.98 Å beneath it as cut", "ZrMn2Al2, with Al at 1.24 Å beneath it as cut"]}, "method": {"name": "r²SCAN on a slab", "program": "dft", "known_error": "In our r²SCAN tests on four faces of Fe and Ni, work functions were 0.25 to 1.0 eV too low, and Fe's mean surface energy matched measurement; other magnets' are untested."}, "notes": ["The slab was started in the crystal's magnetic order, and no other was tried at the face.", "The surface stress is rough: in our test on one face of a metal, it went from 0.8 to 1.9 N/m with the mesh and the thickness.", "The moments are sizes, for each element's outermost atoms, however deep those lie. Each is within a sphere whose radius is about 0.4 of its atom's shortest bond, so a change in that bond at the face changes the value by that alone.", "The cut breaks 22.8 Al–Al (2.77 to 3.26 Å), 18.3 Mn–Al (2.54 to 2.64 Å), 11.4 Zr–Al (2.93 to 3.21 Å), 4.6 Mn–Mn (2.58 Å) and 4.6 Zr–Mn (3.33 Å) bonds per nm², for the two new faces together.", "The slab's two sides differ, so its energy and stress are their means, and any pair of numbers is in the order of the terminations.", "The slab is bare and stoichiometric. A learned potential (PET-OMat) chose its cut and starting positions, from which r²SCAN relaxed it, with its middle held. A reconstruction may have been missed, and no other thickness was tried.", "The remaining notes are on the crystal's structure and ground state.", "r²SCAN can give a metal moments that are too large, or that the real one lacks, and can choose the wrong order."], "values": {"mean_surface_energy_J_per_m2": 1.72, "work_function_eV": [4.26, 4.2], "mean_tensile_surface_stress_averaged_over_directions_N_per_m": 0.1, "outer_atoms_move_out_from_slab_middle_A": [{"Al": -0.11}, {"Zr": -0.29, "Al": -0.03, "Mn": 0.2}], "moment_within_spheres_of_topmost_atoms_μB": [{"Mn": 3.15, "Zr": 0.28}, {"Mn": 3.97, "Zr": 0.23}], "their_moment_within_spheres_in_the_crystal_μB": [{"Mn": 2.66, "Zr": 0.33}, {"Mn": 2.66, "Zr": 0.33}]}, "structure": {"cell": {"a": 8.674, "c": 5.159}, "sites": [["Zr", "2a", 0, 0, 0], ["Mn", "8f", 0.25, 0.25, 0.25], ["Al", "8i", 0.338, 0, 0], ["Al", "8j", 0.2798, 0.5, 0]], "relaxed_in": "r²SCAN", "starting_structure": "a calculated one, made by putting other elements into a structure from the Materials Project or the Crystallography Open Database and relaxing it with the learned potential PET-OMat", "slab": {"atoms": 39, "thickness_A": 13.3, "surface_cell": {"a": 6.65, "b": 6.65, "gamma": 81.4}}}, "ground_state": {"method": "r²SCAN", "program": "dft", "energy_above_hull_meV_per_atom": 33, "magnetic_order": "ferromagnetic"}, "notes_on_the_results": {"notes": ["Another cut of this face gives 1.71 J/m², as the mean of its two sides."]}, "run_times": {"this_property": ["The learned potential PET-OMat, first guess at the structure, which DFT may not use (13 atoms): 8 s on 4 vCPUs (AMD EPYC).", "The learned potential PET-OMat, screening and relaxations of candidate slabs, 3 runs (at most 96 atoms): from 75 s (1 face) to 3.5 min (12 faces) on 16 vCPUs (AMD EPYC), summing to 6.0 min.", "r²SCAN relaxation in a fixed cell, 5 runs (spin-polarised, cell with vacuum): from 82 s (26 atoms, 49 k-points, 5 steps) to 12 min (78 atoms, 18 k-points, 6 steps) on 16 vCPUs (Intel Xeon), summing to 21 min.", "r²SCAN single point, 10 runs (spin-polarised): from 30 s (13 atoms, 11×11×11 k-mesh) to 16 min (78 atoms, 45 k-points, cell with vacuum) on 16 vCPUs, summing to 37 min.", "Together these used 17 vCPU-hours.", "These runs were for 5 cuts of its faces together."]}}